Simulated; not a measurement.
{"formula": "Hg2SO4", "space_group": "P2/c", "property": "relaxed structure and ground state", "method": {"name": "B3LYP", "program": "dft", "in_general": "The crystal is relaxed with density functional theory in a plane-wave PAW code, using B3LYP, a hybrid functional that was fitted to molecules, with a fifth of exact exchange, with spin. DFT starts from a learned potential's guess (PET-MAD or PET-OMat) where that lies near the starting structure, and from the starting structure too where the guess goes far. A few collinear magnetic orders are tried wherever a moment survives, and the relaxation keeps the starting symmetry unless such an order lowers it. All this is at 0 K, for perfectly ordered crystals, without zero-point energy, spin–orbit coupling, a Hubbard U or long-range dispersion forces. Here r²SCAN relaxes each crystal first and searches its magnetic orders. B3LYP then relaxes it again on a coarser k-mesh, and its energy is corrected to the usual mesh by the change that r²SCAN shows between the two. In HSE06, where we tested it, that leaves an error of about 2 meV per atom in an insulator, and up to 20 in a metal. Where both functionals give a crystal no moments and a gap of over 0.15 eV, and r²SCAN shows that the coarser mesh displaces its structure, that is corrected in the same way."}, "structure": {"cell": {"a": 6.317, "b": 4.715, "c": 8.71, "beta": 93.32}, "sites": [["Hg", "4g", 0.3102, 0.0752, 0.0272], ["S", "2e", 0, 0.4221, 0.25], ["O", "4g", 0.0105, 0.2291, 0.1108], ["O", "4g", 0.1948, 0.4128, 0.7682]], "relaxed_in": "B3LYP", "starting_structure": "a measured one from the Crystallography Open Database", "before_relaxation": {"space_group": "P2/c", "cell": {"a": 6.277, "b": 4.429, "c": 8.36, "beta": 91.7}, "sites": [["Hg", "4g", 0.3068, 0.0529, 0.0203], ["S", "2e", 0, 0.4326, 0.25], ["O", "4g", 0.0038, 0.228, 0.1058], ["O", "4g", 0.1943, 0.3901, 0.7586]]}}, "values": {"volume_Å3_per_atom": 18.5, "density_g_per_cm3": 6.38, "formation_energy_eV_per_atom": -0.93, "band_gap_eV": 3.56, "least_direct_gap_eV": 4.34, "magnetic_order": "none"}, "measured": ["Measured at 295 K: a = 6.277 Å, b = 4.429 Å, c = 8.360 Å and β = 91.70° (Weil, Acta Crystallographica E, 2014; COD 2239823). The relaxed volume is 11.5% larger. In the measured cell, the relaxed fractional coordinates put every atom within 0.13 Å of its measured place."], "notes_on_the_results": {"notes": ["Relaxed Hg₂SO₄: space group P2/c, 14 atoms in the primitive cell, 18.50 Å³ per atom, 6.38 g/cm³", "Neighbours: Hg has 3 O (1 at 2.19, 1 at 2.71 and 1 at 2.82 Å) and 1 Hg at 2.57 Å [HgO₃, with angles of 72, 78 and 84°; 2 more O at 3.23 to 3.31 Å]. S has 4 O (2 at 1.46 and 2 at 1.52 Å). O1 has 1 S at 1.52 Å and 2 Hg at 2.19 and 2.71 Å. O2 has 1 S at 1.46 Å and 1 Hg at 2.82 Å (S–O–Hg 124°).", "The strongest bonds, judged by their lengths, form chains, and the shortest contact between those is Hg–O at 2.71 Å.", "Formation energy: −0.930 eV per atom, from solid Hg (space group R-3m), orthorhombic S₈ (space group Fddd) and O₂ molecules.", "Magnetism: no moments.", "r²SCAN had relaxed the crystal to 16.91 Å³ per atom.", "Band gap (B3LYP): 3.56 eV, indirect, from the zone-boundary point k = (0.5, 0.5, 0) to the zone-boundary point k = (0.5, 0, 0). The least direct gap is 4.34 eV, at the zone-boundary point k = (0.5, 0.5, 0). On this structure r²SCAN's gap is 2.48 eV, and its least direct gap is 3.05 eV. Here k is in the reciprocal axes of the conventional cell."]}, "run_times": {"this_calculation": ["r²SCAN single point, 3 runs (14 atoms): from 5 s (30 k-points) to 13 s (144 k-points) on 4 vCPUs (AMD EPYC), summing to 28 s.", "r²SCAN relaxation, 2 runs (14 atoms): 7 s (168 k-points, 2 steps) and 9 s (48 k-points, 8 steps) on 16 vCPUs (AMD EPYC).", "B3LYP relaxation (14 atoms, 30 k-points, 9 steps): 47 s on 16 vCPUs (AMD EPYC).", "r²SCAN single point with band energies (14 atoms, 36 k-points, bands at 104 k-points): 8 s on 16 vCPUs (AMD EPYC).", "r²SCAN single point with band energies, 2 runs (14 atoms, 36 k-points): 6 s (bands at 11 k-points) and 8 s (bands at 33 k-points) on 4 vCPUs (AMD EPYC).", "B3LYP single point with band energies (14 atoms, 36 k-points, bands at 1 k-point): 21 s on 16 vCPUs (AMD EPYC).", "Together these used 27 vCPU-minutes."]}}